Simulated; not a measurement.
{"formula": "Ca2In5Bi5", "space_group": "C2/m", "property": "relaxed structure and formation energy", "method": {"name": "r²SCAN+rVV10", "program": "dft"}, "notes": ["The hull is built from a list of measured and predicted phases of these elements, in the same method. Most of those were relaxed by a learned potential and then loosely by DFT, which in a few left the potential's cell as it was.", "Without spin–orbit coupling, which lowers free atoms of Tl, Pb, Bi and Po, the cohesive energy is too high.", "The states at the Fermi level are averaged over about 0.1 eV.", "A label such as In1 counts that element's sites, in the structure's order.", "The formation energy is relative to fcc Ca, fcc In and rhombohedral Bi.", "Our list of phases has no other structure of this formula, so none was compared."], "caution": "Some of these results are doubtful; see the notes after them.", "structure": {"cell": {"a": 17.221, "b": 4.454, "c": 11.365, "beta": 123.84}, "sites": [["Ca", "4i", 0.1596, 0, 0.5242], ["In", "2a", 0, 0, 0], ["In", "4i", 0.0782, 0, 0.7507], ["In", "4i", 0.1977, 0, 0.2518], ["Bi", "2d", 0, 0.5, 0.5], ["Bi", "4i", 0.2843, 0, 0.9134], ["Bi", "4i", 0.4489, 0, 0.7519]], "relaxed_in": "r²SCAN+rVV10", "before_relaxation": {"source": "a calculated one from the Alexandria database", "space_group": "C2/m", "cell": {"a": 15.806, "b": 4.998, "c": 10.871, "beta": 120.93}, "sites": [["Ca", "4i", 0.1512, 0, 0.5094], ["In", "2a", 0, 0, 0], ["In", "4i", 0.0769, 0, 0.7742], ["In", "4i", 0.2434, 0, 0.2611], ["Bi", "2d", 0, 0.5, 0.5], ["Bi", "4i", 0.3112, 0, 0.9472], ["Bi", "4i", 0.4061, 0, 0.7348]]}}, "values": {"formation_energy_eV_per_atom": -0.248, "energy_above_hull_meV_per_atom": 108, "cohesive_energy_eV_per_atom": 2.78, "band_gap_eV": 0.0, "states_at_fermi_level_per_eV_per_atom": 0.29, "unenhanced_sommerfeld_coefficient_mJ_per_K2_per_mol_of_atoms": 0.68, "density_g_per_cm3": 7.79, "volume_Å3_per_atom": 30.17, "magnetic_order": "none", "formation_energy_with_spin_orbit_eV_per_atom": -0.245, "band_gap_with_spin_orbit_eV": 0.0, "states_at_fermi_level_with_spin_orbit_per_eV_per_atom": null, "dimensions_of_bonding": 3, "is_polar": false, "nearest_neighbours_Å": {"In–Bi": 2.95, "In–In": 2.99, "Ca–In": 3.24}, "neighbours": {"Ca": "5 In at 3.24 to 3.55 Å and 5 Bi (4 at 3.43 and 1 at 3.69 Å) [1 more Bi at 4.14 Å]", "In1": "2 In at 2.99 Å (180° apart) and 4 Bi at 3.30 Å", "In2": "5 Bi (1 at 2.95, 2 at 3.15 and 2 at 3.26 Å) and 2 Ca at 3.50 and 3.55 Å", "In3": "1 In at 2.99 Å, 4 Bi (2 at 3.04 and 2 at 3.35 Å) and 3 Ca (2 at 3.24 and 1 at 3.51 Å)", "Bi1": "4 In at 3.26 Å, 4 Ca at 3.43 Å and 2 Bi at 3.43 Å", "Bi2": "3 In (1 at 2.95 and 2 at 3.04 Å), 2 Bi at 3.58 Å and 1 Ca at 3.69 Å", "Bi3": "6 In (2 at 3.15, 2 at 3.30 and 2 at 3.35 Å), 2 Ca at 3.43 Å and 1 Bi at 3.43 Å"}, "lowest_mixture_of_other_formulas": [{"formula": "InBi", "space_group": "F-43m", "share_of_atoms": 0.433, "formation_energy_eV_per_atom": -0.04, "structure_is_from": "the Materials Project"}, {"formula": "Ca5In2Bi6", "space_group": "Pbam", "share_of_atoms": 0.433, "formation_energy_eV_per_atom": -0.781, "structure_is_by_analogy": true}, {"formula": "In", "share_of_atoms": 0.133}], "energy_above_that_mixture_meV_per_atom": 108}, "notes_on_the_results": {"notes": ["DFT reaches this structure both by itself and after a learned potential has taken the relaxation's first steps. No distortion of lower symmetry was looked for, except any that an order of spins or orbitals brings, so the crystal may be unstable against one.", "The values with spin–orbit coupling rest on a further run, with no atom moved. All the others leave it out. Its states at the Fermi level have no value with spin–orbit coupling, since the further runs, on their own k-points, don't agree well enough with the ground state.", "The crystal's relaxation moved far from the starting structure.", "The InBi in the mixture lies 13 meV per atom below a measured form, which is in space group P4/nmm (COD 9008957).", "No moments survive from a start with parallel spins.", "Its electrons could fill whole bands, but these overlap the next by at least 1.08 eV."], "on_the_method": {"known_error": "On compounds with a large volume per atom in our tests, it missed measured formation enthalpies by 0.06 eV per atom and volumes by 1.7% on average. Its competing phases and elements may have used any of our builds. Put on one zero, their energies agreed within 0.13 meV per atom in nine of ten, but about one magnetic run in fifty ended in another state."}}, "run_times": {"relaxation_and_ground_state": ["The learned potential PET-MAD, first guess at the structure, which DFT may not use (12 atoms): 12 s on 4 vCPUs (AMD EPYC).", "r²SCAN+rVV10 single point, 2 runs (12 atoms, spin-polarised): 29 s (30 k-points) and 30 s (24 k-points) on 4 vCPUs (Intel Xeon).", "r²SCAN+rVV10 single point, 3 runs (12 atoms): from 8 s (96 k-points, light settings) to 20 s (288 k-points) on 16 vCPUs (Intel Xeon), summing to 39 s.", "r²SCAN+rVV10 relaxation, 3 runs (12 atoms): from 12 s (48 k-points, 2 steps) to 37 s (120 k-points, 8 steps) on 16 vCPUs (Intel Xeon), summing to 73 s.", "r²SCAN+rVV10 single point with band energies (12 atoms, 135 k-points, bands at 182 k-points): 28 s on 16 vCPUs (Intel Xeon).", "r²SCAN+rVV10 single point with density of states (12 atoms, 60 k-points, 480-point k-mesh for the density of states): 15 s on 16 vCPUs (Intel Xeon).", "r²SCAN+rVV10+SOC single point with density of states (12 atoms, 60 k-points, 480-point k-mesh for the density of states): 92 s on 16 vCPUs (Intel Xeon).", "Together these used 71 vCPU-minutes."]}}